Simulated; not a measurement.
{"formula": "C15H13F2NO4", "space_group": "P-1", "property": "spin–orbit splittings at the band edges", "method": {"name": "r²SCAN with spin–orbit coupling", "program": "dft", "known_error": "In our tests on 11 semiconductors with no atom heavier than tellurium, r²SCAN's split-off energies were typically 5% under the measured ones (in Carrier and Wei, arXiv:cond-mat/0403409), while its gaps are usually too narrow, and its spin splittings have had only one test against measurement (Sakano et al., arXiv:1205.3005)."}, "notes": ["The bands, and so the gap, were made self-consistent with spin–orbit coupling, with no atom moved.", "The crystal has an inversion, which with time reversal keeps every level twofold, so no band's spins are split.", "Coordinates of k are in the reciprocal axes of the conventional cell.", "The remaining notes are on the crystal's structure and ground state.", "In a crystal of molecules, the gap in r²SCAN+rVV10 was typically 35 to 45% narrower than by G₀W₀ in our tests."], "structure": {"cell": {"a": 5.59, "b": 6.916, "c": 16.84, "alpha": 80.51, "beta": 88.15, "gamma": 81.95}, "sites": [["C", "2i", 0.0034, 0.2487, 0.0208], ["C", "2i", 0.0546, 0.2607, 0.8017], ["C", "2i", 0.0747, 0.7089, 0.0627], ["C", "2i", 0.092, 0.7535, 0.8385], ["C", "2i", 0.1402, 0.1522, 0.1814], ["C", "2i", 0.1613, 0.7047, 0.9184], ["C", "2i", 0.1694, 0.007, 0.5906], ["C", "2i", 0.1886, 0.6607, 0.2212], ["C", "2i", 0.238, 0.158, 0.0409], ["C", "2i", 0.2315, 0.4376, 0.3534], ["C", "2i", 0.2574, 0.6404, 0.3074], ["C", "2i", 0.2593, 0.4189, 0.4453], ["C", "2i", 0.3053, 0.1089, 0.121], ["C", "2i", 0.3083, 0.1786, 0.5652], ["C", "2i", 0.3472, 0.6096, 0.1625], ["H", "2i", -0.0208, 0.0478, 0.5748], ["H", "2i", 0.1433, 0.749, 0.337], ["H", "2i", 0.1925, 0.1129, 0.2439], ["H", "2i", 0.184, 0.963, 0.6557], ["H", "2i", 0.2193, 0.7221, 0.7908], ["H", "2i", 0.2419, 0.88, 0.5624], ["H", "2i", 0.2375, 0.3089, 0.5916], ["H", "2i", 0.3412, 0.6315, 0.9352], ["H", "2i", 0.3662, 0.1282, -0.0065], ["H", "2i", 0.4453, 0.6638, 0.3118], ["H", "2i", 0.4853, 0.0349, 0.1371], ["H", "2i", 0.5003, 0.1393, 0.5787], ["H", "2i", 0.5328, 0.5508, 0.1781], ["O", "2i", 0.0988, 0.2377, 0.8844], ["O", "2i", 0.2239, 0.2106, 0.7595], ["O", "2i", 0.2424, 0.5617, 0.4789], ["O", "2i", 0.2936, 0.2306, 0.4777], ["N", "2i", 0.2932, 0.6317, 0.0833], ["F", "2i", 0.008, 0.3881, 0.3406], ["F", "2i", 0.3959, 0.2984, 0.3249]], "relaxed_in": "r²SCAN+rVV10", "starting_structure": "a measured one from the Crystallography Open Database"}, "values": {"r²SCAN_gap_without_the_coupling_eV": 2.64, "r²SCAN_gap_with_the_coupling_eV": 2.64, "valence_top_at": "zone-boundary point k = (0.5, 0, 0.5)", "conduction_bottom_at": "zone-boundary point k = (0.5, 0.5, 0.5)", "valence_spin_splitting_meV": 0, "valence_spin_splitting_coefficient_α_eV_Å": 0, "conduction_spin_splitting_meV": 0, "conduction_spin_splitting_coefficient_α_eV_Å": 0}, "ground_state": {"method": "r²SCAN+rVV10", "program": "dft", "energy_above_hull_meV_per_atom": 268, "magnetic_order": "none"}, "notes_on_the_results": {"notes": ["Without the coupling, neither edge is a threefold level that lies clear of the other bands, so no split-off energy is given.", "The remaining notes are on the crystal's structure and ground state.", "Its volume ends 7% smaller than in the measured structure from which it began. The calculation leaves out thermal and zero-point expansion."]}, "run_times": {"this_property": ["r²SCAN single point, 2 runs (70 atoms): 7 s (16 k-points) and 43 s (72 k-points) on 16 vCPUs.", "r²SCAN single point with band energies, 3 runs (70 atoms, 16 k-points): from 13 s (bands at 30 k-points) to 55 s (bands at 71 k-points) on 16 vCPUs, summing to 99 s.", "r²SCAN+SOC single point with band energies (70 atoms, 16 k-points, with a search for the band edges over many further k-points): 23 s on 16 vCPUs (AMD EPYC).", "Together these used 46 vCPU-minutes."]}}